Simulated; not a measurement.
{"formula": "RaCrS2", "space_group": "P4/nmm", "property": "electric field gradients and quadrupole couplings", "method": {"name": "r²SCAN+rVV10", "program": "dft", "known_error": "In our tests on 74 crystals, none a known magnet or with a U, 83 quadrupole couplings lay typically 10% from the measured ones, but small ones can be far off, and in four salts with nearly degenerate d orbitals Fe's Mössbauer splittings were mostly 1.6 to 3 times too large."}, "notes": ["The gradients are for atoms at rest. Vzz is the tensor's principal value of largest size. A coupling is the size of eQVzz/h, for the isotope's tabulated quadrupole moment Q (Stone, IAEA, INDC(NDS)-0833, 2021). A site's number counts its element's sites in the structure's order.", "We haven't compared a gradient at Ra with measurement, so the known error doesn't cover it.", "The gradients are those of the magnetic state, whose order, uneven filling of the orbitals or slight distortion can give a site a gradient or an asymmetry that the structure's symmetry forbids. Where it makes a site's atoms differ, the largest is given. An NQR line leaves out the hyperfine field of that order, which would split it.", "The values leave out spin–orbit coupling.", "The remaining notes are on the crystal's structure and ground state.", "Nearly all the compounds of Ra from which the hull is built are copies of like elements' compounds, so a missing competing phase is likelier than usual.", "r²SCAN+rVV10 can give a metal moments that are too large, or that the real one lacks, and can choose the wrong order."], "caution": "Some of these results are doubtful; see the notes after them.", "structure": {"origin_choice": 2, "cell": {"a": 4.655, "c": 9.243}, "sites": [["Ra", "2c", 0.25, 0.25, 0.3084], ["Cr", "2c", 0.25, 0.25, 0.9173], ["S", "2a", 0.75, 0.25, 0], ["S", "2c", 0.25, 0.25, 0.6545]], "relaxed_in": "r²SCAN+rVV10", "starting_structure": "a calculated one, made by putting other elements into a structure from the Materials Project or the Crystallography Open Database, with its cell estimated from like compounds, by learned potentials and a fit to DFT's volumes"}, "values": {"sites": {"Ra": {"Vzz_1e21_V_per_m2": 9.89, "asymmetry": 0.0}, "Cr": {"Vzz_1e21_V_per_m2": -4.19, "asymmetry": 0.0, "isotope": "53Cr", "quadrupole_coupling_size_MHz": 15.2, "highest_NQR_line_MHz": 7.6}, "S1": {"Vzz_1e21_V_per_m2": -0.08, "asymmetry": 0.0, "Vzz_axis": "along c", "isotope": "33S", "quadrupole_coupling_size_MHz": 0.139, "highest_NQR_line_MHz": 0.069}, "S2": {"Vzz_1e21_V_per_m2": 2.44, "asymmetry": 0.0, "Vzz_axis": "along c (towards a neighbouring Cr)", "isotope": "33S", "quadrupole_coupling_size_MHz": 4.1, "highest_NQR_line_MHz": 2.05}}}, "ground_state": {"method": "r²SCAN+rVV10", "program": "dft", "energy_above_hull_meV_per_atom": 0, "magnetic_order": "antiferromagnetic", "kind_of_order_is_decided_in_this_method": false}, "notes_on_the_results": {"notes": ["At S1, a coarser mesh of k-points changes the gradient by 17%.", "By Löwdin's projections, S1's p orbital along the axis of Vzz holds 1.61 electrons, and the two across it 1.59 each on average; S2's p orbital along the axis of Vzz holds 1.58 electrons, and the two across it 1.63 each on average. These counts move charge from anions to cations, so they compare only between sites with like neighbours, and to about 0.03 electron. In our tests an imbalance of under 0.2 electron followed the gradient poorly.", "At Ra and Cr, a coarser mesh of k-points may change the gradient by up to a quarter, or by 0.04 × 10²¹ V/m² where it is small.", "The remaining notes are on the crystal's structure and ground state.", "The magnetic order is undecided, since the lowest states are too close to rank with confidence.", "The Cr ions lie on a symmetry axis and, by a rough count from the net moment, may have their d level partly filled, and no run started from a Jahn–Teller distortion that alternates from ion to ion. So r²SCAN+rVV10 could have missed a gap that needs such a distortion, or an order of the orbitals or charges.", "The ground state's bands, in r²SCAN+rVV10, touch or overlap only slightly, and that functional can close a real gap."]}, "run_times": {"this_property": ["r²SCAN+rVV10 single point with electric field gradients, 2 runs (16 atoms, spin-polarised): 20 s (256 k-points) and 30 s (484 k-points) on 16 vCPUs (AMD EPYC).", "r²SCAN+rVV10 single point (16 atoms, 256 k-points, spin-polarised): 61 s on 16 vCPUs (Intel Xeon).", "Together these used 30 vCPU-minutes."]}}